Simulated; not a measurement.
{"material": "amorphous Ca₀.₅Si₀.₅O₁.₂₉N₀.₁₄ on 4H-SiC", "family": "amorphous insulators on GaN and silicon carbide", "design": {"channel": "4H-SiC", "host": "Si", "guest": "Ca", "share": 0.5, "nitrogen": 0.1}, "what": "one periodic stack of amorphous Ca₀.₅Si₀.₅O₁.₂₉N₀.₁₄ and 4H-SiC(0001), with two interfaces", "formula": "Ca23C120H24N8O69Si143", "method": "Quenched from the melt with the learned potential PET-MAD, and partly relaxed in r²SCAN with the channel's inner planes held. The barriers use this stack's line-up, HSE06 edges for the channel, and dielectric-dependent PBE0 edges for the vibrating glass. The channel is two mirrored halves, whose backs are capped with hydrogen and face each other across a gap.", "check_against_measurements": {"summary": "Barriers for holes were compared with 18 photoemission values from three groups, mostly of simple oxides on GaN. A change of insulator within one group's values was 0.63 eV off, against 1.03 eV for predicting no change, but among the metal oxides alone it was hardly better than predicting no change. Barriers for electrons failed the same check (1.6 eV off, no better than no change), and oxynitrides, the interface's own dipole and the other properties are unchecked.", "properties": {"barrier for holes": {"bar": "missed, with an error in a change of 0.63 eV, where 0.5 was allowed and predicting no change gives 1.03", "least_change_taken_as_resolved": "0.65 eV"}}, "failed": {"barrier for electrons": "an error in a change of 1.63 eV, against a bar of 0.50 and 1.60 for predicting no change"}}, "known_limit": "Against 12 measured cases on GaN and SiC, ten of this method's conduction edges were within about 0.8 eV, as often high as low. MgO's was about 3 eV too low, and that of an oxide of Al and Ti 1.5 eV too high. So a change in the barrier for electrons between insulators was no better than predicting none.", "caveats": ["By our own rule, a cell is partly crystallised if its cations' strongest Bragg peak is over half a perfect crystal's. Glassy ones have 0.15 to 0.4 of it, and some lie between.", "The hybrid's gaps of these glasses can miss those of real films by about 2 eV either way. Silica's is 9.9 eV against a measured 8.9 (Afanas'ev and Stesmans, 2000), and MgO's barriers on GaN are 2.3 eV for holes and 0.1 for electrons, against a measured 1.2 and 2.8 (Supardan and colleagues, 2019)."], "against_photoemission": "This very pair wasn't compared. In the check's SiO₂ on 4H-SiC, the insulator's conduction edge over the channel's valence edge is 0.13 eV above one group's measured value, and the barrier for holes is 0.88 eV above one group's measured value. Nitrogen moves the valence edge, and this design may miss by another amount.", "quench_ps": 13.8, "partly_crystallised": false, "strongest_bragg_peak_of_the_cations": 0.153, "barriers_ev": {"electrons": 1.336, "holes": 2.219}, "r2scan_gap_at_one_k_point_ev": 2.447, "largest_force_left_ev_angstrom": 0.097, "structure_from_learned_potential": {"lattice_angstrom": [[9.228, 5.328, 0.0], [-9.228, 5.328, 0.0], [0.0, 0.0, 47.868]], "sites_fractional": [["Si", 0.9966, 0.4999, 0.5698], ["Si", 0.1618, 0.8307, 0.5746], ["Si", 0.995, 0.0011, 0.5733], ["Si", 0.1626, 0.3344, 0.5715], ["Si", 0.3321, 0.6696, 0.5714], ["Si", 0.3284, 0.1716, 0.5755], ["Si", 0.4946, 0.5009, 0.5732], ["Si", 0.6654, 0.8381, 0.5713], ["Si", 0.497, 0.0028, 0.5712], ["Si", 0.6657, 0.3369, 0.5715], ["Si", 0.8312, 0.668, 0.5707], ["Si", 0.8297, 0.1679, 0.5739], ["C", 0.1656, 0.6678, 0.5593], ["C", 0.3286, 0.0026, 0.5613], ["C", 0.1637, 0.1676, 0.5597], ["C", 0.3312, 0.5028, 0.5591], ["C", 0.4977, 0.8359, 0.5584], ["C", 0.4973, 0.3351, 0.5603], ["C", 0.6625, 0.6681, 0.5602], ["C", 0.8305, 0.0021, 0.5591], ["C", 0.6637, 0.1692, 0.5596], ["C", 0.8305, 0.5008, 0.5575], ["C", 0.9988, 0.8349, 0.5597], ["C", 0.9966, 0.3329, 0.5592], ["Si", 0.1667, 0.6672, 0.5197], ["Si", 0.3319, 0.001, 0.5207], ["Si", 0.1663, 0.1664, 0.5203], ["Si", 0.3331, 0.5004, 0.5197], ["Si", 0.4997, 0.8338, 0.5193], ["Si", 0.4991, 0.3333, 0.5203], ["Si", 0.6657, 0.6667, 0.52], ["Si", 0.8331, 0.0006, 0.5199], ["Si", 0.6663, 0.1671, 0.5199], ["Si", 0.8326, 0.4999, 0.5189], ["Si", 0.0003, 0.834, 0.5202], ["Si", 0.9993, 0.3325, 0.5197], ["C", 0.1667, 0.5, 0.5069], ["C", 0.3333, 0.8333, 0.5069], ["C", 0.1667, 1.0, 0.5069], ["C", 0.3333, 0.3333, 0.5069], ["C", 0.5, 0.6667, 0.5069], ["C", 0.5, 0.1667, 0.5069], ["C", 0.6667, 0.5, 0.5069], ["C", 0.8333, 0.8333, 0.5069], ["C", 0.6667, 1.0, 0.5069], ["C", 0.8333, 0.3333, 0.5069], ["C", 0.0, 0.6667, 0.5069], ["C", 0.0, 0.1667, 0.5069], ["Si", 0.1667, 0.5, 0.4673], ["Si", 0.3333, 0.8333, 0.4673], ["Si", 0.1667, 1.0, 0.4673], ["Si", 0.3333, 0.3333, 0.4673], ["Si", 0.5, 0.6667, 0.4673], ["Si", 0.5, 0.1667, 0.4673], ["Si", 0.6667, 0.5, 0.4673], ["Si", 0.8333, 0.8333, 0.4673], ["Si", 0.6667, 1.0, 0.4673], ["Si", 0.8333, 0.3333, 0.4673], ["Si", 0.0, 0.6667, 0.4673], ["Si", 0.0, 0.1667, 0.4673], ["C", 0.1667, 0.6667, 0.4541], ["C", 0.3333, 0.0, 0.4541], ["C", 0.1667, 0.1667, 0.4541], ["C", 0.3333, 0.5, 0.4541], ["C", 0.5, 0.8333, 0.4541], ["C", 0.5, 0.3333, 0.4541], ["C", 0.6667, 0.6667, 0.4541], ["C", 0.8333, 0.0, 0.4541], ["C", 0.6667, 0.1667, 0.4541], ["C", 0.8333, 0.5, 0.4541], ["C", 0.0, 0.8333, 0.4541], ["C", 0.0, 0.3333, 0.4541], ["Si", 0.1667, 0.6667, 0.4147], ["Si", 0.3333, 0.0, 0.4147], ["Si", 0.1667, 0.1667, 0.4147], ["Si", 0.3333, 0.5, 0.4147], ["Si", 0.5, 0.8333, 0.4147], ["Si", 0.5, 0.3333, 0.4147], ["Si", 0.6667, 0.6667, 0.4147], ["Si", 0.8333, 0.0, 0.4147], ["Si", 0.6667, 0.1667, 0.4147], ["Si", 0.8333, 0.5, 0.4147], ["Si", 0.0, 0.8333, 0.4147], ["Si", 0.0, 0.3333, 0.4147], ["C", 1.0, 0.5, 0.4017], ["C", 0.1667, 0.8333, 0.4017], ["C", 0.0, 0.0, 0.4017], ["C", 0.1667, 0.3333, 0.4017], ["C", 0.3333, 0.6667, 0.4017], ["C", 0.3333, 0.1667, 0.4017], ["C", 0.5, 0.5, 0.4017], ["C", 0.6667, 0.8333, 0.4017], ["C", 0.5, 1.0, 0.4017], ["C", 0.6667, 0.3333, 0.4017], ["C", 0.8333, 0.6667, 0.4017], ["C", 0.8333, 0.1667, 0.4017], ["Si", 1.0, 0.5, 0.3621], ["Si", 0.1667, 0.8333, 0.3621], ["Si", 0.0, 0.0, 0.3621], ["Si", 0.1667, 0.3333, 0.3621], ["Si", 0.3333, 0.6667, 0.3621], ["Si", 0.3333, 0.1667, 0.3621], ["Si", 0.5, 0.5, 0.3621], ["Si", 0.6667, 0.8333, 0.3621], ["Si", 0.5, 1.0, 0.3621], ["Si", 0.6667, 0.3333, 0.3621], ["Si", 0.8333, 0.6667, 0.3621], ["Si", 0.8333, 0.1667, 0.3621], ["C", 0.1667, 0.6667, 0.3489], ["C", 0.3333, 0.0, 0.3489], ["C", 0.1667, 0.1667, 0.3489], ["C", 0.3333, 0.5, 0.3489], ["C", 0.5, 0.8333, 0.3489], ["C", 0.5, 0.3333, 0.3489], ["C", 0.6667, 0.6667, 0.3489], ["C", 0.8333, 0.0, 0.3489], ["C", 0.6667, 0.1667, 0.3489], ["C", 0.8333, 0.5, 0.3489], ["C", 0.0, 0.8333, 0.3489], ["C", 0.0, 0.3333, 0.3489], ["H", 0.1667, 0.6667, 0.3266], ["H", 0.3333, 0.0, 0.3266], ["H", 0.1667, 0.1667, 0.3266], ["H", 0.3333, 0.5, 0.3266], ["H", 0.5, 0.8333, 0.3266], ["H", 0.5, 0.3333, 0.3266], ["H", 0.6667, 0.6667, 0.3266], ["H", 0.8333, 0.0, 0.3266], ["H", 0.6667, 0.1667, 0.3266], ["H", 0.8333, 0.5, 0.3266], ["H", 0.0, 0.8333, 0.3266], ["H", 0.0, 0.3333, 0.3266], ["Si", 0.0028, 0.5016, 0.0014], ["Si", 0.1704, 0.8371, 0.9986], ["Si", 0.9985, 0.006, 0.9999], ["Si", 0.1686, 0.3391, 0.9992], ["Si", 0.3352, 0.6688, 0.0004], ["Si", 0.3305, 0.1658, 0.9979], ["Si", 0.5049, 0.5, 0.9985], ["Si", 0.672, 0.8345, 0.9989], ["Si", 0.507, 0.0057, 0.9985], ["Si", 0.6646, 0.3329, 0.0013], ["Si", 0.8363, 0.6656, 0.001], ["Si", 0.8341, 0.1736, 0.0014], ["C", 0.1695, 0.67, 0.0138], ["C", 0.3361, 0.0018, 0.0119], ["C", 0.1663, 0.1706, 0.0121], ["C", 0.3367, 0.502, 0.0123], ["C", 0.5034, 0.8346, 0.0115], ["C", 0.4976, 0.332, 0.0129], ["C", 0.6698, 0.668, 0.0127], ["C", 0.8323, 0.0034, 0.0131], ["C", 0.6677, 0.1691, 0.0147], ["C", 0.8344, 0.4993, 0.0138], ["C", 0.0019, 0.8378, 0.0124], ["C", 0.0034, 0.336, 0.0136], ["Si", 0.1675, 0.6678, 0.0528], ["Si", 0.3339, 0.0004, 0.0517], ["Si", 0.1668, 0.1677, 0.0521], ["Si", 0.3338, 0.5, 0.0522], ["Si", 0.5005, 0.8336, 0.052], ["Si", 0.4991, 0.3326, 0.0523], ["Si", 0.667, 0.6668, 0.0523], ["Si", 0.8328, 0.0002, 0.0526], ["Si", 0.6663, 0.1668, 0.0532], ["Si", 0.8335, 0.4997, 0.053], ["Si", 0.0007, 0.8345, 0.0523], ["Si", 0.0009, 0.3339, 0.0529], ["C", 0.1667, 0.5, 0.0656], ["C", 0.3333, 0.8333, 0.0656], ["C", 0.1667, 1.0, 0.0656], ["C", 0.3333, 0.3333, 0.0656], ["C", 0.5, 0.6667, 0.0656], ["C", 0.5, 0.1667, 0.0656], ["C", 0.6667, 0.5, 0.0656], ["C", 0.8333, 0.8333, 0.0656], ["C", 0.6667, 1.0, 0.0656], ["C", 0.8333, 0.3333, 0.0656], ["C", 0.0, 0.6667, 0.0656], ["C", 0.0, 0.1667, 0.0656], ["Si", 0.1667, 0.5, 0.1052], ["Si", 0.3333, 0.8333, 0.1052], ["Si", 0.1667, 1.0, 0.1052], ["Si", 0.3333, 0.3333, 0.1052], ["Si", 0.5, 0.6667, 0.1052], ["Si", 0.5, 0.1667, 0.1052], ["Si", 0.6667, 0.5, 0.1052], ["Si", 0.8333, 0.8333, 0.1052], ["Si", 0.6667, 1.0, 0.1052], ["Si", 0.8333, 0.3333, 0.1052], ["Si", 0.0, 0.6667, 0.1052], ["Si", 0.0, 0.1667, 0.1052], ["C", 0.1667, 0.6667, 0.1184], ["C", 0.3333, 0.0, 0.1184], ["C", 0.1667, 0.1667, 0.1184], ["C", 0.3333, 0.5, 0.1184], ["C", 0.5, 0.8333, 0.1184], ["C", 0.5, 0.3333, 0.1184], ["C", 0.6667, 0.6667, 0.1184], ["C", 0.8333, 0.0, 0.1184], ["C", 0.6667, 0.1667, 0.1184], ["C", 0.8333, 0.5, 0.1184], ["C", 0.0, 0.8333, 0.1184], ["C", 0.0, 0.3333, 0.1184], ["Si", 0.1667, 0.6667, 0.1578], ["Si", 0.3333, 0.0, 0.1578], ["Si", 0.1667, 0.1667, 0.1578], ["Si", 0.3333, 0.5, 0.1578], ["Si", 0.5, 0.8333, 0.1578], ["Si", 0.5, 0.3333, 0.1578], ["Si", 0.6667, 0.6667, 0.1578], ["Si", 0.8333, 0.0, 0.1578], ["Si", 0.6667, 0.1667, 0.1578], ["Si", 0.8333, 0.5, 0.1578], ["Si", 0.0, 0.8333, 0.1578], ["Si", 0.0, 0.3333, 0.1578], ["C", 1.0, 0.5, 0.1708], ["C", 0.1667, 0.8333, 0.1708], ["C", 0.0, 0.0, 0.1708], ["C", 0.1667, 0.3333, 0.1708], ["C", 0.3333, 0.6667, 0.1708], ["C", 0.3333, 0.1667, 0.1708], ["C", 0.5, 0.5, 0.1708], ["C", 0.6667, 0.8333, 0.1708], ["C", 0.5, 1.0, 0.1708], ["C", 0.6667, 0.3333, 0.1708], ["C", 0.8333, 0.6667, 0.1708], ["C", 0.8333, 0.1667, 0.1708], ["Si", 1.0, 0.5, 0.2104], ["Si", 0.1667, 0.8333, 0.2104], ["Si", 0.0, 0.0, 0.2104], ["Si", 0.1667, 0.3333, 0.2104], ["Si", 0.3333, 0.6667, 0.2104], ["Si", 0.3333, 0.1667, 0.2104], ["Si", 0.5, 0.5, 0.2104], ["Si", 0.6667, 0.8333, 0.2104], ["Si", 0.5, 1.0, 0.2104], ["Si", 0.6667, 0.3333, 0.2104], ["Si", 0.8333, 0.6667, 0.2104], ["Si", 0.8333, 0.1667, 0.2104], ["C", 0.1667, 0.6667, 0.2236], ["C", 0.3333, 0.0, 0.2236], ["C", 0.1667, 0.1667, 0.2236], ["C", 0.3333, 0.5, 0.2236], ["C", 0.5, 0.8333, 0.2236], ["C", 0.5, 0.3333, 0.2236], ["C", 0.6667, 0.6667, 0.2236], ["C", 0.8333, 0.0, 0.2236], ["C", 0.6667, 0.1667, 0.2236], ["C", 0.8333, 0.5, 0.2236], ["C", 0.0, 0.8333, 0.2236], ["C", 0.0, 0.3333, 0.2236], ["H", 0.1667, 0.6667, 0.2459], ["H", 0.3333, 0.0, 0.2459], ["H", 0.1667, 0.1667, 0.2459], ["H", 0.3333, 0.5, 0.2459], ["H", 0.5, 0.8333, 0.2459], ["H", 0.5, 0.3333, 0.2459], ["H", 0.6667, 0.6667, 0.2459], ["H", 0.8333, 0.0, 0.2459], ["H", 0.6667, 0.1667, 0.2459], ["H", 0.8333, 0.5, 0.2459], ["H", 0.0, 0.8333, 0.2459], ["H", 0.0, 0.3333, 0.2459], ["O", 0.8238, 0.1676, 0.607], ["Si", 0.3618, 0.7761, 0.7748], ["O", 0.5931, 0.3205, 0.6797], ["Ca", 0.4303, 0.6609, 0.7146], ["O", 0.2778, 0.5017, 0.865], ["N", 0.9063, 0.4324, 0.8832], ["Si", 0.3183, 0.346, 0.6208], ["Ca", 0.138, 0.9879, 0.9336], ["O", 0.4007, 0.861, 0.698], ["Ca", 0.2065, 0.9402, 0.7607], ["Si", 0.0224, 0.0771, 0.6921], ["N", 0.5362, 0.0236, 0.9635], ["Ca", 0.6721, 0.6255, 0.9294], ["Ca", 0.7384, 0.8798, 0.7381], ["N", 0.0196, 0.5164, 0.9649], ["O", 0.8504, 0.3722, 0.697], ["O", 0.3974, 0.0691, 0.9113], ["Ca", 0.376, 0.8668, 0.9339], ["Si", 0.1776, 0.8814, 0.8633], ["Si", 0.6745, 0.5624, 0.7419], ["N", 0.3269, 0.1943, 0.6118], ["O", 0.7078, 0.6708, 0.7688], ["O", 0.2827, 0.1894, 0.7606], ["Ca", 0.9499, 0.2531, 0.9179], ["O", 0.8384, 0.5673, 0.8034], ["Ca", 0.2069, 0.4007, 0.8247], ["O", 0.7579, 0.2117, 0.8011], ["N", 0.214, 0.457, 0.7054], ["O", 0.6449, 0.842, 0.6062], ["Si", 0.839, 0.9339, 0.9436], ["O", 0.3295, 0.6821, 0.8038], ["Si", 0.1903, 0.3358, 0.6817], ["O", 0.8097, 0.0303, 0.9229], ["Ca", 0.1324, 0.9715, 0.6362], ["O", 0.8528, 0.6491, 0.9668], ["O", 0.8233, 0.6433, 0.6046], ["O", 0.8084, 0.538, 0.7359], ["O", 0.6426, 0.107, 0.6729], ["O", 0.1629, 0.3671, 0.9641], ["O", 0.9499, 0.3495, 0.7601], ["O", 0.9918, 0.6507, 0.9206], ["O", 0.2075, 0.707, 0.7575], ["O", 0.1563, 0.8148, 0.6082], ["O", 0.1338, 0.9914, 0.8819], ["O", 0.6414, 0.637, 0.7161], ["Si", 0.1985, 0.1703, 0.8745], ["Si", 0.9294, 0.2875, 0.7922], ["Ca", 0.7106, 0.3141, 0.7616], ["O", 0.9704, 0.9462, 0.6708], ["Si", 0.449, 0.1339, 0.88], ["O", 0.5196, 0.4988, 0.9654], ["Si", 0.7286, 0.3406, 0.8955], ["O", 0.8293, 0.1954, 0.9673], ["Ca", 0.044, 0.5267, 0.7237], ["O", 0.3082, 0.1578, 0.9645], ["O", 0.9783, 0.5022, 0.604], ["O", 0.6626, 0.4336, 0.9088], ["O", 0.0174, 0.2097, 0.6725], ["O", 0.3976, 0.9391, 0.7832], ["O", 0.3515, 0.6952, 0.6068], ["O", 0.498, 0.986, 0.6062], ["Ca", 0.4452, 0.3191, 0.9324], ["Si", 0.171, 0.5166, 0.952], ["O", 0.0057, 0.1878, 0.7926], ["O", 0.9838, 0.9969, 0.6067], ["Si", 0.685, 0.2514, 0.695], ["O", 0.3145, 0.9877, 0.6632], ["O", 0.4963, 0.7695, 0.759], ["O", 0.688, 0.3581, 0.6067], ["O", 0.773, 0.7842, 0.8161], ["Ca", 0.8045, 0.3947, 0.8364], ["O", 0.7239, 0.2309, 0.9215], ["Si", 0.8364, 0.5077, 0.6172], ["O", 0.2386, 0.9679, 0.7163], ["Si", 0.5549, 0.9344, 0.6813], ["O", 0.531, 0.4049, 0.7495], ["N", 0.6214, 0.2265, 0.8686], ["O", 0.5159, 0.2629, 0.7944], ["Si", 0.0485, 0.5782, 0.8974], ["N", 0.1658, 0.5229, 0.9156], ["O", 0.9838, 0.0203, 0.9655], ["Ca", 0.5086, 0.1728, 0.6397], ["O", 0.3198, 0.6571, 0.9649], ["O", 0.3834, 0.4267, 0.7931], ["O", 0.8834, 0.5408, 0.6484], ["O", 0.8841, 0.8349, 0.9263], ["O", 0.6971, 0.8346, 0.9645], ["Si", 0.2771, 0.4641, 0.8968], ["O", 0.6499, 0.8834, 0.6973], ["Ca", 0.1101, 0.257, 0.7473], ["Si", 0.678, 0.1819, 0.9539], ["Si", 0.4995, 0.8408, 0.6177], ["O", 0.1001, 0.8445, 0.8338], ["O", 0.1214, 0.7221, 0.6849], ["O", 0.9882, 0.8349, 0.7815], ["Si", 0.8346, 0.7111, 0.7944], ["O", 0.2982, 0.3765, 0.6537], ["O", 0.3729, 0.2364, 0.875], ["Ca", 0.7998, 0.5676, 0.6874], ["O", 0.6622, 0.3177, 0.9669], ["O", 0.1531, 0.7325, 0.8793], ["O", 0.5081, 0.8485, 0.6508], ["O", 0.356, 0.9897, 0.8584], ["N", 0.156, 0.8209, 0.9627], ["O", 0.1786, 0.3463, 0.6057], ["Ca", 0.0924, 0.6626, 0.8042], ["O", 0.4671, 0.4867, 0.6075], ["O", 0.4217, 0.5094, 0.9133], ["O", 0.6028, 0.1796, 0.7239], ["O", 0.9545, 0.0522, 0.7229], ["O", 0.0114, 0.4235, 0.8143], ["O", 0.2018, 0.195, 0.6964], ["Ca", 0.532, 0.6646, 0.8012], ["Si", 0.2576, 0.8831, 0.6908], ["Ca", 0.8555, 0.0417, 0.6384], ["O", 0.1715, 0.2653, 0.8993], ["Ca", 0.9968, 0.9926, 0.8182], ["O", 0.1329, 0.1801, 0.8455], ["Si", 0.4212, 0.316, 0.7776], ["Ca", 0.5186, 0.0864, 0.8183], ["Si", 0.004, 0.6641, 0.954], ["Ca", 0.1344, 0.6415, 0.6411], ["Ca", 0.4041, 0.2078, 0.7146]]}, "structure_after_r2scan": {"lattice_angstrom": [[9.228, 5.328, 0.0], [-9.228, 5.328, 0.0], [0.0, 0.0, 47.868]], "sites_fractional": [["Si", 0.9983, 0.4987, 0.5701], ["Si", 0.1621, 0.8295, 0.5738], ["Si", 0.997, 0.9994, 0.5734], ["Si", 0.1648, 0.3319, 0.5721], ["Si", 0.3319, 0.6664, 0.571], ["Si", 0.3314, 0.1688, 0.5755], ["Si", 0.496, 0.4985, 0.5731], ["Si", 0.6669, 0.835, 0.5711], ["Si", 0.498, 0.9983, 0.5716], ["Si", 0.6673, 0.3352, 0.5716], ["Si", 0.8324, 0.6662, 0.5709], ["Si", 0.8308, 0.1656, 0.5746], ["C", 0.1661, 0.666, 0.5591], ["C", 0.3311, 0.0003, 0.5612], ["C", 0.1656, 0.1657, 0.5598], ["C", 0.3319, 0.5003, 0.5591], ["C", 0.4988, 0.8331, 0.5584], ["C", 0.4992, 0.3335, 0.5602], ["C", 0.6637, 0.6658, 0.5601], ["C", 0.8319, 0.0006, 0.5594], ["C", 0.6643, 0.1665, 0.5601], ["C", 0.8319, 0.4993, 0.5576], ["C", 0.9986, 0.8332, 0.5595], ["C", 0.9982, 0.3313, 0.5598], ["Si", 0.1667, 0.6667, 0.5197], ["Si", 0.3326, 0.0007, 0.5207], ["Si", 0.1666, 0.1661, 0.5204], ["Si", 0.333, 0.4999, 0.5198], ["Si", 0.4998, 0.8334, 0.5193], ["Si", 0.4994, 0.3329, 0.5203], ["Si", 0.6659, 0.6662, 0.52], ["Si", 0.8334, 0.0004, 0.5201], ["Si", 0.6662, 0.1666, 0.5202], ["Si", 0.8328, 0.4997, 0.519], ["Si", 0.0001, 0.8337, 0.5201], ["Si", 0.9996, 0.3322, 0.5201], ["C", 0.1667, 0.5, 0.5069], ["C", 0.3333, 0.8333, 0.5069], ["C", 0.1667, 1.0, 0.5069], ["C", 0.3333, 0.3333, 0.5069], ["C", 0.5, 0.6667, 0.5069], ["C", 0.5, 0.1667, 0.5069], ["C", 0.6667, 0.5, 0.5069], ["C", 0.8333, 0.8333, 0.5069], ["C", 0.6667, 1.0, 0.5069], ["C", 0.8333, 0.3333, 0.5069], ["C", 0.0, 0.6667, 0.5069], ["C", 0.0, 0.1667, 0.5069], ["Si", 0.1667, 0.5, 0.4673], ["Si", 0.3333, 0.8333, 0.4673], ["Si", 0.1667, 1.0, 0.4673], ["Si", 0.3333, 0.3333, 0.4673], ["Si", 0.5, 0.6667, 0.4673], ["Si", 0.5, 0.1667, 0.4673], ["Si", 0.6667, 0.5, 0.4673], ["Si", 0.8333, 0.8333, 0.4673], ["Si", 0.6667, 1.0, 0.4673], ["Si", 0.8333, 0.3333, 0.4673], ["Si", 0.0, 0.6667, 0.4673], ["Si", 0.0, 0.1667, 0.4673], ["C", 0.1667, 0.6667, 0.4541], ["C", 0.3333, 0.0, 0.4541], ["C", 0.1667, 0.1667, 0.4541], ["C", 0.3333, 0.5, 0.4541], ["C", 0.5, 0.8333, 0.4541], ["C", 0.5, 0.3333, 0.4541], ["C", 0.6667, 0.6667, 0.4541], ["C", 0.8333, 0.0, 0.4541], ["C", 0.6667, 0.1667, 0.4541], ["C", 0.8333, 0.5, 0.4541], ["C", 0.0, 0.8333, 0.4541], ["C", 0.0, 0.3333, 0.4541], ["Si", 0.1667, 0.6667, 0.4147], ["Si", 0.3333, 0.0, 0.4147], ["Si", 0.1667, 0.1667, 0.4147], ["Si", 0.3333, 0.5, 0.4147], ["Si", 0.5, 0.8333, 0.4147], ["Si", 0.5, 0.3333, 0.4147], ["Si", 0.6667, 0.6667, 0.4147], ["Si", 0.8333, 0.0, 0.4147], ["Si", 0.6667, 0.1667, 0.4147], ["Si", 0.8333, 0.5, 0.4147], ["Si", 0.0, 0.8333, 0.4147], ["Si", 0.0, 0.3333, 0.4147], ["C", 1.0, 0.5, 0.4017], ["C", 0.1667, 0.8333, 0.4017], ["C", 0.0, 0.0, 0.4017], ["C", 0.1667, 0.3333, 0.4017], ["C", 0.3333, 0.6667, 0.4017], ["C", 0.3333, 0.1667, 0.4017], ["C", 0.5, 0.5, 0.4017], ["C", 0.6667, 0.8333, 0.4017], ["C", 0.5, 1.0, 0.4017], ["C", 0.6667, 0.3333, 0.4017], ["C", 0.8333, 0.6667, 0.4017], ["C", 0.8333, 0.1667, 0.4017], ["Si", 1.0, 0.5, 0.3621], ["Si", 0.1667, 0.8333, 0.3621], ["Si", 0.0, 0.0, 0.3621], ["Si", 0.1667, 0.3333, 0.3621], ["Si", 0.3333, 0.6667, 0.3621], ["Si", 0.3333, 0.1667, 0.3621], ["Si", 0.5, 0.5, 0.3621], ["Si", 0.6667, 0.8333, 0.3621], ["Si", 0.5, 1.0, 0.3621], ["Si", 0.6667, 0.3333, 0.3621], ["Si", 0.8333, 0.6667, 0.3621], ["Si", 0.8333, 0.1667, 0.3621], ["C", 0.1667, 0.6667, 0.3489], ["C", 0.3333, 0.0, 0.3489], ["C", 0.1667, 0.1667, 0.3489], ["C", 0.3333, 0.5, 0.3489], ["C", 0.5, 0.8333, 0.3489], ["C", 0.5, 0.3333, 0.3489], ["C", 0.6667, 0.6667, 0.3489], ["C", 0.8333, 0.0, 0.3489], ["C", 0.6667, 0.1667, 0.3489], ["C", 0.8333, 0.5, 0.3489], ["C", 0.0, 0.8333, 0.3489], ["C", 0.0, 0.3333, 0.3489], ["H", 0.1667, 0.6667, 0.3266], ["H", 0.3333, 0.0, 0.3266], ["H", 0.1667, 0.1667, 0.3266], ["H", 0.3333, 0.5, 0.3266], ["H", 0.5, 0.8333, 0.3266], ["H", 0.5, 0.3333, 0.3266], ["H", 0.6667, 0.6667, 0.3266], ["H", 0.8333, 0.0, 0.3266], ["H", 0.6667, 0.1667, 0.3266], ["H", 0.8333, 0.5, 0.3266], ["H", 0.0, 0.8333, 0.3266], ["H", 0.0, 0.3333, 0.3266], ["Si", 0.0035, 0.4993, 0.0016], ["Si", 0.1705, 0.8352, 0.9986], ["Si", 0.9986, 0.004, 0.0002], ["Si", 0.1693, 0.3364, 1.0], ["Si", 0.3355, 0.6665, 0.0006], ["Si", 0.3308, 0.1638, 0.9985], ["Si", 0.5059, 0.4984, 0.9987], ["Si", 0.6726, 0.8321, 0.9992], ["Si", 0.5074, 0.0037, 0.9988], ["Si", 0.6652, 0.331, 0.0014], ["Si", 0.837, 0.6635, 0.0009], ["Si", 0.8349, 0.171, 0.0018], ["C", 0.1699, 0.6686, 0.0138], ["C", 0.3365, 0.9999, 0.012], ["C", 0.1666, 0.1683, 0.0124], ["C", 0.3377, 0.5006, 0.0125], ["C", 0.5038, 0.8327, 0.0115], ["C", 0.4984, 0.3303, 0.013], ["C", 0.6708, 0.6662, 0.0128], ["C", 0.8326, 0.0014, 0.0132], ["C", 0.6685, 0.1676, 0.0148], ["C", 0.8346, 0.4973, 0.0138], ["C", 0.0021, 0.8363, 0.0123], ["C", 0.0037, 0.3339, 0.0139], ["Si", 0.1675, 0.6676, 0.0527], ["Si", 0.3339, 0.9998, 0.0518], ["Si", 0.1667, 0.1672, 0.0522], ["Si", 0.3342, 0.4998, 0.0523], ["Si", 0.5006, 0.8331, 0.052], ["Si", 0.4991, 0.3323, 0.0523], ["Si", 0.6673, 0.6665, 0.0523], ["Si", 0.8328, 0.9999, 0.0527], ["Si", 0.6663, 0.1665, 0.0532], ["Si", 0.8333, 0.4991, 0.053], ["Si", 0.0005, 0.8342, 0.0522], ["Si", 0.0007, 0.3335, 0.053], ["C", 0.1667, 0.5, 0.0656], ["C", 0.3333, 0.8333, 0.0656], ["C", 0.1667, 1.0, 0.0656], ["C", 0.3333, 0.3333, 0.0656], ["C", 0.5, 0.6667, 0.0656], ["C", 0.5, 0.1667, 0.0656], ["C", 0.6667, 0.5, 0.0656], ["C", 0.8333, 0.8333, 0.0656], ["C", 0.6667, 1.0, 0.0656], ["C", 0.8333, 0.3333, 0.0656], ["C", 0.0, 0.6667, 0.0656], ["C", 0.0, 0.1667, 0.0656], ["Si", 0.1667, 0.5, 0.1052], ["Si", 0.3333, 0.8333, 0.1052], ["Si", 0.1667, 1.0, 0.1052], ["Si", 0.3333, 0.3333, 0.1052], ["Si", 0.5, 0.6667, 0.1052], ["Si", 0.5, 0.1667, 0.1052], ["Si", 0.6667, 0.5, 0.1052], ["Si", 0.8333, 0.8333, 0.1052], ["Si", 0.6667, 1.0, 0.1052], ["Si", 0.8333, 0.3333, 0.1052], ["Si", 0.0, 0.6667, 0.1052], ["Si", 0.0, 0.1667, 0.1052], ["C", 0.1667, 0.6667, 0.1184], ["C", 0.3333, 0.0, 0.1184], ["C", 0.1667, 0.1667, 0.1184], ["C", 0.3333, 0.5, 0.1184], ["C", 0.5, 0.8333, 0.1184], ["C", 0.5, 0.3333, 0.1184], ["C", 0.6667, 0.6667, 0.1184], ["C", 0.8333, 0.0, 0.1184], ["C", 0.6667, 0.1667, 0.1184], ["C", 0.8333, 0.5, 0.1184], ["C", 0.0, 0.8333, 0.1184], ["C", 0.0, 0.3333, 0.1184], ["Si", 0.1667, 0.6667, 0.1578], ["Si", 0.3333, 0.0, 0.1578], ["Si", 0.1667, 0.1667, 0.1578], ["Si", 0.3333, 0.5, 0.1578], ["Si", 0.5, 0.8333, 0.1578], ["Si", 0.5, 0.3333, 0.1578], ["Si", 0.6667, 0.6667, 0.1578], ["Si", 0.8333, 0.0, 0.1578], ["Si", 0.6667, 0.1667, 0.1578], ["Si", 0.8333, 0.5, 0.1578], ["Si", 0.0, 0.8333, 0.1578], ["Si", 0.0, 0.3333, 0.1578], ["C", 1.0, 0.5, 0.1708], ["C", 0.1667, 0.8333, 0.1708], ["C", 0.0, 0.0, 0.1708], ["C", 0.1667, 0.3333, 0.1708], ["C", 0.3333, 0.6667, 0.1708], ["C", 0.3333, 0.1667, 0.1708], ["C", 0.5, 0.5, 0.1708], ["C", 0.6667, 0.8333, 0.1708], ["C", 0.5, 1.0, 0.1708], ["C", 0.6667, 0.3333, 0.1708], ["C", 0.8333, 0.6667, 0.1708], ["C", 0.8333, 0.1667, 0.1708], ["Si", 1.0, 0.5, 0.2104], ["Si", 0.1667, 0.8333, 0.2104], ["Si", 0.0, 0.0, 0.2104], ["Si", 0.1667, 0.3333, 0.2104], ["Si", 0.3333, 0.6667, 0.2104], ["Si", 0.3333, 0.1667, 0.2104], ["Si", 0.5, 0.5, 0.2104], ["Si", 0.6667, 0.8333, 0.2104], ["Si", 0.5, 1.0, 0.2104], ["Si", 0.6667, 0.3333, 0.2104], ["Si", 0.8333, 0.6667, 0.2104], ["Si", 0.8333, 0.1667, 0.2104], ["C", 0.1667, 0.6667, 0.2236], ["C", 0.3333, 0.0, 0.2236], ["C", 0.1667, 0.1667, 0.2236], ["C", 0.3333, 0.5, 0.2236], ["C", 0.5, 0.8333, 0.2236], ["C", 0.5, 0.3333, 0.2236], ["C", 0.6667, 0.6667, 0.2236], ["C", 0.8333, 0.0, 0.2236], ["C", 0.6667, 0.1667, 0.2236], ["C", 0.8333, 0.5, 0.2236], ["C", 0.0, 0.8333, 0.2236], ["C", 0.0, 0.3333, 0.2236], ["H", 0.1667, 0.6667, 0.2459], ["H", 0.3333, 0.0, 0.2459], ["H", 0.1667, 0.1667, 0.2459], ["H", 0.3333, 0.5, 0.2459], ["H", 0.5, 0.8333, 0.2459], ["H", 0.5, 0.3333, 0.2459], ["H", 0.6667, 0.6667, 0.2459], ["H", 0.8333, 0.0, 0.2459], ["H", 0.6667, 0.1667, 0.2459], ["H", 0.8333, 0.5, 0.2459], ["H", 0.0, 0.8333, 0.2459], ["H", 0.0, 0.3333, 0.2459], ["O", 0.8228, 0.1625, 0.6077], ["Si", 0.3733, 0.735, 0.7763], ["O", 0.59, 0.2801, 0.6803], ["Ca", 0.4434, 0.6224, 0.7161], ["O", 0.2738, 0.4776, 0.8659], ["N", 0.9143, 0.4223, 0.8835], ["Si", 0.3251, 0.34, 0.6209], ["Ca", 0.1406, 0.99, 0.9345], ["O", 0.3991, 0.8207, 0.6991], ["Ca", 0.223, 0.9036, 0.7614], ["Si", 0.0292, 0.0458, 0.6909], ["N", 0.5375, 0.0209, 0.9638], ["Ca", 0.6754, 0.6201, 0.9295], ["Ca", 0.7534, 0.8453, 0.7374], ["N", 0.0229, 0.5135, 0.9652], ["O", 0.8511, 0.3349, 0.6972], ["O", 0.408, 0.0741, 0.912], ["Ca", 0.376, 0.8661, 0.9346], ["Si", 0.1928, 0.8686, 0.8645], ["Si", 0.691, 0.5276, 0.744], ["N", 0.3358, 0.1891, 0.612], ["O", 0.7223, 0.6356, 0.7708], ["O", 0.2975, 0.1545, 0.7618], ["Ca", 0.9528, 0.2438, 0.9186], ["O", 0.8602, 0.5456, 0.806], ["Ca", 0.2208, 0.3771, 0.8252], ["O", 0.7693, 0.1739, 0.8027], ["N", 0.2297, 0.4078, 0.7101], ["O", 0.6465, 0.8349, 0.6061], ["Si", 0.8401, 0.928, 0.9439], ["O", 0.3415, 0.6384, 0.8051], ["Si", 0.2024, 0.3043, 0.6825], ["O", 0.8089, 0.0218, 0.9228], ["Ca", 0.1417, 0.9718, 0.636], ["O", 0.8558, 0.6448, 0.9667], ["O", 0.8251, 0.6412, 0.6049], ["O", 0.8229, 0.4992, 0.7391], ["O", 0.6412, 0.0695, 0.6734], ["O", 0.1643, 0.3617, 0.965], ["O", 0.9536, 0.3049, 0.7605], ["O", 0.9963, 0.6409, 0.9204], ["O", 0.219, 0.6685, 0.7593], ["O", 0.1557, 0.8163, 0.6072], ["O", 0.1446, 0.9757, 0.8826], ["O", 0.6643, 0.607, 0.7181], ["Si", 0.2037, 0.1538, 0.8751], ["Si", 0.9399, 0.2518, 0.7931], ["Ca", 0.7177, 0.2699, 0.7619], ["O", 0.9645, 0.9165, 0.6692], ["Si", 0.4586, 0.1279, 0.8801], ["O", 0.5237, 0.4962, 0.9657], ["Si", 0.7365, 0.3362, 0.8956], ["O", 0.8305, 0.1916, 0.9676], ["Ca", 0.0539, 0.4818, 0.7254], ["O", 0.3088, 0.1537, 0.9651], ["O", 0.982, 0.5032, 0.6043], ["O", 0.67, 0.4294, 0.9084], ["O", 0.0262, 0.1861, 0.6738], ["O", 0.4072, 0.8963, 0.7859], ["O", 0.3501, 0.6882, 0.6064], ["O", 0.4994, 0.9763, 0.607], ["Ca", 0.4568, 0.3123, 0.9343], ["Si", 0.1729, 0.5099, 0.9525], ["O", 0.02, 0.1562, 0.7935], ["O", 0.99, 0.9955, 0.607], ["Si", 0.6848, 0.2147, 0.6953], ["O", 0.2772, 0.8993, 0.6611], ["O", 0.5084, 0.731, 0.7602], ["O", 0.6909, 0.3558, 0.607], ["O", 0.7899, 0.7581, 0.817], ["Ca", 0.8157, 0.3655, 0.8367], ["O", 0.7305, 0.2284, 0.922], ["Si", 0.8393, 0.5068, 0.6174], ["O", 0.2455, 0.9358, 0.7163], ["Si", 0.5521, 0.8962, 0.6819], ["O", 0.5446, 0.3716, 0.7509], ["N", 0.6313, 0.2176, 0.8693], ["O", 0.5304, 0.2252, 0.7951], ["Si", 0.0563, 0.5667, 0.8981], ["N", 0.1684, 0.5071, 0.9163], ["O", 0.9841, 0.0181, 0.9656], ["Ca", 0.5248, 0.1643, 0.6384], ["O", 0.3207, 0.6531, 0.9651], ["O", 0.4, 0.3902, 0.7954], ["O", 0.8849, 0.5373, 0.6488], ["O", 0.8881, 0.8305, 0.9267], ["O", 0.6993, 0.8305, 0.9649], ["Si", 0.2797, 0.4462, 0.8978], ["O", 0.6475, 0.8446, 0.698], ["Ca", 0.1223, 0.2195, 0.749], ["Si", 0.6801, 0.1781, 0.9541], ["Si", 0.4997, 0.8285, 0.6178], ["O", 0.1189, 0.8287, 0.8347], ["O", 0.111, 0.6681, 0.6915], ["O", 0.0044, 0.8082, 0.7821], ["Si", 0.853, 0.6851, 0.7956], ["O", 0.3063, 0.3639, 0.6542], ["O", 0.3775, 0.2222, 0.8719], ["Ca", 0.833, 0.5482, 0.6909], ["O", 0.6623, 0.3134, 0.9669], ["O", 0.169, 0.7219, 0.881], ["O", 0.5046, 0.819, 0.6509], ["O", 0.371, 0.9751, 0.8603], ["N", 0.1565, 0.8185, 0.9626], ["O", 0.1839, 0.3392, 0.6063], ["Ca", 0.1104, 0.6362, 0.8072], ["O", 0.4705, 0.4828, 0.6076], ["O", 0.4274, 0.4973, 0.9135], ["O", 0.6037, 0.1419, 0.7243], ["O", 0.9714, 0.0212, 0.7225], ["O", 0.022, 0.392, 0.8141], ["O", 0.2127, 0.1522, 0.691], ["Ca", 0.5496, 0.6301, 0.8029], ["Si", 0.2491, 0.8324, 0.6926], ["Ca", 0.8584, 0.0339, 0.6381], ["O", 0.1816, 0.2467, 0.9012], ["Ca", 0.01, 0.9673, 0.8194], ["O", 0.1253, 0.1577, 0.8475], ["Si", 0.4361, 0.2812, 0.7789], ["Ca", 0.5315, 0.0512, 0.8201], ["Si", 0.0068, 0.6599, 0.9538], ["Ca", 0.1418, 0.6573, 0.6406], ["Ca", 0.4089, 0.1777, 0.7158]]}, "definitions": "The barrier for holes is the channel's valence edge less the insulator's, and that for electrons is the insulator's conduction edge less the channel's. By our own rule, the glass's valence edge passes over one filled level for every 20 anions, which in oxides usually puts it 0.2 to 0.7 eV under the highest, and with nitrogen can put it further. Its conduction edge passes over up to as many empty levels that are spread over fewer than ten atoms.", "run_times": ["r²SCAN and HSE06 on the channel's crystal (8 atoms): 8 s on 16 vCPUs (Intel Xeon).", "melt, quench and vibrations of the glass with PET-MAD, 6 runs (117 atoms): 1,883 to 2,246 s each on 4 vCPUs (AMD EPYC).", "r²SCAN relaxation of the glass in the DFT code, 6 runs (117 atoms): 267 to 986 s each on 16 vCPUs (Intel Xeon).", "levels of the glass in the DFT code, once with HSE06 and twice with dielectric-dependent PBE0, 6 runs (117 atoms): 389 to 621 s each on 16 vCPUs (Intel Xeon).", "melt and quench of the insulator on the channel with PET-MAD, 10 runs (291 atoms): 505 to 1,709 s each on 16 vCPUs (AMD EPYC, Intel Xeon).", "r²SCAN relaxation of the stack in the DFT code, 10 runs (387 atoms): 194 to 575 s each on 16 vCPUs (Intel Xeon)."]}